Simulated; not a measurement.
{"formula": "Y2MgIr3Si4", "space_group": "P-4m2", "property": "plasma frequency and Fermi velocity", "method": {"name": "r²SCAN", "program": "The DFT code and BoltzTraP2 26.3.1", "known_error": "In our tests on 28 metals, its plasma frequencies missed the measured ones by 13% in the median and were mostly too high, most of all in the magnets Fe and FeSn, at 1.7 and 2.6 times the measured."}, "notes": ["BoltzTraP2 interpolated the bands from 765 irreducible k-points. The sums over the Fermi surface are at 300 K, without spin–orbit coupling. The plasma frequency is Drude's, unscreened. All electrons are taken to have one mean free path λ, which isn't calculated. Correlations that make electrons heavier are left out."], "structure": {"cell": {"a": 4.109, "c": 10.194}, "sites": [["Y", "2g", 0, 0.5, 0.2603], ["Mg", "1a", 0, 0, 0], ["Ir", "1b", 0.5, 0.5, 0], ["Ir", "2g", 0, 0.5, 0.6221], ["Si", "1c", 0.5, 0.5, 0.5], ["Si", "1d", 0, 0, 0.5], ["Si", "2g", 0, 0.5, 0.8529]], "relaxed_in": "r²SCAN", "starting_structure": "a calculated one from the Alexandria database"}, "values": {"plasma_frequency_eV": 4.32, "rms_fermi_velocity_1e5_m_per_s": 5.44, "resistivity_times_mean_free_path_1e-16_ohm_m2": 14.9, "lowest_plasma_frequency_eV": 2.72, "highest_plasma_frequency_eV": 4.93, "resistivity_times_mean_free_path_along_best_axis_1e-16_ohm_m2": 11.6, "resistivity_times_mean_free_path_along_worst_axis_1e-16_ohm_m2": 35.0}, "ground_state": {"method": "r²SCAN", "program": "dft", "energy_above_hull_meV_per_atom": 72, "magnetic_order": "none"}, "notes_on_the_results": {"notes": ["The plasma frequency is 4.93 eV in the ab plane and 2.72 along c, with a root mean square of 4.32. On their own k-mesh, these sums have 0.42 states per eV and atom at the Fermi level.", "The resistivity times λ is 11.6 × 10⁻¹⁶ Ω m² in the ab plane and 35.0 along c, with a harmonic mean of 14.9."]}, "run_times": {"this_property": ["r²SCAN single point with band energies (10 atoms, 256 k-points, bands at 56 k-points): 18 s on 4 vCPUs (AMD EPYC).", "r²SCAN single point with band energies, 6 runs (10 atoms, 256 k-points): from 12 s (bands at 135 k-points) to 24 s (bands at 765 k-points) on 16 vCPUs (AMD EPYC), summing to 1.7 min.", "BoltzTraP2, band interpolation and Boltzmann transport, 4 runs (10 atoms, 7 bands): from 4 s (56 irreducible k-points) to 9 s (765 irreducible k-points) on 4 vCPUs (AMD EPYC), summing to 24 s.", "Together these used 30 vCPU-minutes."]}}